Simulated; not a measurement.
{"title": "A matched pair for the selective deposition of HfO₂: Hf(OtBu)₄, with EtOH as the inhibitor, on Cu(111) and on HfO₂", "precursor": "Hf(OtBu)₄ [tetrakis(tert-butoxo)hafnium]", "inhibitor": "EtOH [ethanol]", "co-reactant": "H₂O [water]", "series": ["Selective deposition: each precursor, after EtOH [ethanol], on two surfaces. The first is bare Cu(111), and the second is amorphous HfO₂ with 6.7 OH per nm²", "Selective deposition: Hf(OtBu)₄ [tetrakis(tert-butoxo)hafnium], after each inhibitor, on two surfaces. The first is bare Cu(111), and the second is amorphous HfO₂ with 6.7 OH per nm²"], "method": "Plane-wave PAW DFT, on periodic slabs. Learned potentials quenched any glass and proposed the poses and paths, and r²SCAN+rVV10 refined the lowest, so it gives the structures, bond lengths and charges. The other functionals' energies are single points on those structures, with hybrids only where the slab has a gap. A lower pose or path may exist, and only a few sorts of first reaction were searched. On a layer those were up to three sorts at what is left of the surface, and one attack on the inhibitor.", "known_errors": "Such calculations failed our test of whether they predict a measured selectivity. A kinetic rule, which we fixed beforehand, turned their energies into a call of growth on one surface, on the other, or with no selectivity. It was right for 22 of 50 published cases (44%), where always saying “no selectivity” is right for 25. Of the 25 selective cases it got 6 and had 3 backwards, and it called 9 of the other 25 selective. Where all the functionals agreed it was right for 19 of 38. On 24 further cases it got 11, as does that same guess. This tests the slabs, the energies and that rule together, and says nothing of any one energy's accuracy. The simpler comparisons of rates that are given here weren't tested themselves, and neither they nor the methods' agreement should be read as a forecast of whether or where a film grows. Each surface is one small, ideal patch, which is taken to stay as it is. A rate is that of the most reactive site that was found, however scarce, so a face with few such sites can seem as reactive as one with many. Steps, grain boundaries, dirt, later reactions, the precursor's decomposition in the gas and the growth of nuclei are left out, so a ratio of first steps' rates isn't a film's selectivity. This method's transition states missed our check against measurements: r²SCAN+rVV10 put 18 of 19, mostly of small molecules on silicon and metals, lower against the gas than experiments do, and was off by 0.38 eV on average (76% of their mean size, or 3.7 decades in a rate at 250 °C), and rev-vdW-DF2 by 0.30 eV (59%). A second check judged r²SCAN+rVV10's mean errors by pass marks that we fixed beforehand. Its measurements are mostly of small molecules, and its desorptions mostly of weakly bound ones, near 200 K. The 55 free-energy barriers to desorption from metals were 22% off, mostly too high, which passes, but is no better than guessing one value for all (rev-vdW-DF2 was 30% off, mostly too low, and misses). Without Au and Ag r²SCAN+rVV10's error is 32%, which would miss. The 31 on bare oxides and graphite were 18% off, which passes (rev-vdW-DF2 was 29% off, and misses). The 20 prefactors of desorption were 1.5 decades off, mostly too high, which only just passes, but is no better than guessing one value for all. The 16 free-energy barriers to a first reaction on metals were 26% off, mostly too low, which misses (rev-vdW-DF2 was 26% off, mostly too low, and misses). The 14 free-energy barriers to a layer's decomposition on metals were 51% off, mostly too high, which misses, and is no better than guessing one value for all (rev-vdW-DF2 was 50% off, and misses). The worst was four times too high, in a perfect layer that left its fragments no free site, and 3 more layers gave no value. The 10 chances that a precursor reacts at a collision were 4.2 decades off, too high in 8, which misses, and is no better than guessing one value for all (rev-vdW-DF2 was 4.0 decades off, too high in 8, and misses). About half of those references are our estimates from the dose that saturates a face, whereas the calculation is for its best site. The 12 chances that H₂ or CH₄ reacts at a collision with a metal were 1.6 decades off, too high in 12, which passes (rev-vdW-DF2 was 1.0 decades off, too high in 10, and passes). The 43 full layers' densities were 27% off, which misses. On metals the outcome was right for 42 of 43 molecules that react on heating, and 18 of 27 that leave whole, which misses. Another 5 of its slowest cases hadn't ended. No rate was checked for a precursor of Mo, Ru or Hf, on a native oxide, or for any precursor on a layer.", "definitions": "Energies are electronic ones, in eV, with no zero-point term. A binding energy, a top and a reaction energy count from the surface and the molecule apart, and are negative where they lie lower. A reaction's top is its highest saddle, or what stands in for one, and its products may lie higher still. Its barrier is that top above the whole molecule's bound state, as it's given. No barrier was searched between that state and the gas or a path's start, so the desorption barrier is taken as the binding's size. A reaction's values are those of the site where its path was followed, and its product may lie lower at another. A table of the fastest reaction's rates takes each method's own fastest at each temperature. But on a layer each reaction's way in from the gas was followed too, and gives the top where it's the harder step. A layer's loss counts from the intact layer, with any co-reactant apart. It's that of one of the better-held molecules, so a weaker one may go sooner, and the last ones later. A method that has no value for it is given r²SCAN+rVV10's in the fates. Those and the uptakes are a freshly dosed layer's, before any co-reactant. A star marks what is bound to the surface, and ·H a molecule or ligand that has taken up a hydrogen.", "rates": {"about": "Rates are by transition-state theory, from each named method's energies on r²SCAN+rVV10's structures, with a value for each temperature. The spread is the range of the methods' logarithms. rev-vdW-DF2 and optB88-vdW are close kin, so their agreement shows little. Gases are ideal, with their translation, rigid rotation, symmetry number and spin. Calculated vibrations are r²SCAN+rVV10's harmonic ones, of the whole molecule and of the surface's light atoms that it engages. A small imaginary one counts as real, and any under 50 cm⁻¹ is raised to that. Estimated vibrations come from a rule of ours, which turns a gas's rigid motions into soft vibrations and is fitted to calculated ones, so their prefactors are only typical ones. On 919 calculated states, most of them outside that fit, it misses the free energy's thermal part by 12% on average (about 13-fold in a rate at 280 °C), and by far more with bulky ligands, so it's shifted to match a like calculated state where there is one. For a bulky precursor that is bonded or reacting on an insulator's layer, that shift instead comes from fits of ours to how tightly its structure is held, made on about 4,000 calculated states. With each face left out in turn, they miss those states' thermal part by 5% on average (about threefold in a rate at 250 °C). They're less sure in the most crowded states, and at a top that is no saddle. On a conductor's layer the same fits are used, and are less sure, since they were made on insulators. They're corrected there by half of their mean miss on the clean face, for that precursor or else for others. Every site is taken to cover 0.2 nm², to match the calculated one, to ignore its neighbours and to trap each molecule that strikes it while it's empty. Desorption follows from that by detailed balance. “At once” marks a constant over kT/h, about 10¹³ s⁻¹, where this theory fails and no spread is given. A reaction's rate is how fast an unreacted site is converted for good, if that were its only reaction. A product can fall back until its by-product leaves, or until a further step uses it up, which is assumed to take a second. Only the time that a site spends unreacted is counted, so a rate can exceed that step's. A layer's group that leaves as a molecule counts as lost only once it's in the gas. An H atom that splits off an arriving molecule on a metal is assumed not to return. The rate includes the wait for a molecule, so it can't exceed the collisions, and methods that all reach that limit may still differ on the barrier. Tunnelling, other conformers and a weakly bound molecule's free gliding are left out, so the spread isn't the whole error. These are single steps on an ideal face, and not rates of growth.", "celsius": [150, 250, 350], "pressures_Pa": {"precursor": 10, "inhibitor": 100, "co-reactant": 100}}, "surfaces": {"Cu(111)": {"is": "bare Cu(111)", "work_function_eV": {"r²SCAN+rVV10": 4.94}}, "HfO₂": {"is": "amorphous HfO₂ with 6.7 OH per nm²", "note": "This is one patch of 1.2 nm² of one glass, whose sites differ from each other and from other patches'.", "slab's_band_edges_from_the_vacuum_eV": {"r²SCAN+rVV10": {"highest_filled": -5.68, "lowest_empty": -1.39}, "HSE06-D3(BJ)": {"highest_filled": -6.37, "lowest_empty": -1.07}}}}, "precursor_on_the_clean_surfaces": {"Cu(111)": {"cell": "1.48 nm², 108 atoms before the gas, 3×3 k-points and 540 eV", "whole_molecule": {"held_by": "4 bonds between its Hf and the face's Cu and 2 bonds between its O and the face's Cu", "shortest_distances_Å": {"its Hf to the face's Cu": 2.94, "its O to the face's Cu": 2.05}, "its_most_stretched_bond": "Hf–O, by 10%", "bader_charge_of_the_bound_molecule_e": -0.1, "binding_energy_eV": {"r²SCAN+rVV10": -1.62, "rev-vdW-DF2": -0.87, "optB88-vdW": -1.29, "spread": "0.75 eV (46%)"}, "vibrations": "calculated", "desorption": {"log10_prefactor_per_second_at_250_C": 22.0, "log10_rate_constant_per_second": {"r²SCAN+rVV10": [2.8, 6.5, 8.9], "rev-vdW-DF2": [11.7, "at once", "at once"], "optB88-vdW": [6.7, 9.7, 11.6], "spread": [8.9, null, null]}}}, "fastest_reaction_by_r²SCAN+rVV10_at_250_C": {"equation": "Hf(OtBu)₄ → Hf(OtBu)₃* + OtBu*", "doubts": ["Some of these results are doubtful; see the notes after them."], "sort": "scission of its Hf–OtBu bond", "lengths_at_its_top_Å": {"Hf–O, parting": 3.09}, "bader_charge_of_the_gas's_atoms_at_its_end_e": -0.12, "reaction_energy_eV": {"r²SCAN+rVV10": -1.97, "rev-vdW-DF2": -1.26, "optB88-vdW": -1.66, "spread": "0.71 eV (36%)"}, "vibrations": "calculated", "log10_prefactor_per_second_at_250_C": 13.8, "notes_on_the_results": {"doubts": ["By r²SCAN+rVV10 at 250 °C its product mostly falls back, so its rate rests on the assumed further step, and would be higher if that is quicker, as when its parts move apart on the metal or one of them desorbs.", "On its path the molecule comes near its periodic image, so the values include that contact.", "Its reaction energy is that of a lower form of the product, to which no way was calculated."]}}, "other_reactions": [{"equation": "Hf(OtBu)₄ → C₁₆H₃₅HfO₄* + H*, by C–H scission", "doubts": ["Some of these results are doubtful; see the notes after them."], "r²SCAN+rVV10": {"reaction_energy_eV": -1.03}, "notes_on_the_results": {"doubts": ["Its reaction energy is that of a lower form of the product, to which no way was calculated."]}}]}, "HfO₂": {"cell": "2.39 nm², 210 atoms before the gas, 1×1 k-points and 540 eV", "whole_molecule": {"held_by": "2 bonds between its Hf and the face's O, 1 bond between its O and the face's Hf and 3 hydrogen bonds between its O and the face's H", "shortest_distances_Å": {"its Hf to the face's O": 2.16, "its O to the face's Hf": 2.27, "its O to the face's H": 1.61}, "its_most_stretched_bond": "Hf–O, by 17%", "bader_charge_of_the_bound_molecule_e": 0.02, "binding_energy_eV": {"r²SCAN+rVV10": -2.5, "rev-vdW-DF2": -1.85, "optB88-vdW": -2.44, "HSE06-D3(BJ)": -2.52, "ωB97M-V": -2.71, "spread": "0.86 eV (34%)"}, "vibrations": "calculated", "desorption": {"log10_prefactor_per_second_at_250_C": 25.4, "log10_rate_constant_per_second": {"r²SCAN+rVV10": [-3.1, 2.4, 6.1], "rev-vdW-DF2": [4.8, 8.7, 11.4], "optB88-vdW": [-2.4, 3.0, 6.5], "HSE06-D3(BJ)": [-3.2, 2.3, 6.0], "ωB97M-V": [-5.5, 0.4, 4.4], "spread": [10.3, 8.3, 7.0]}}}, "fastest_reaction_by_r²SCAN+rVV10_at_250_C": {"equation": "O–H* + Hf(OtBu)₄ → O–Hf(OtBu)₃* + tBuOH", "sort": "exchange of its OtBu with the face's O–H", "lengths_at_its_top_Å": {"O–H, parting": 1.21, "H–O, forming": 1.22, "Hf–O, forming": 2.18}, "reaction_energy_with_the_by_product_in_the_gas_eV": {"r²SCAN+rVV10": -1.41, "rev-vdW-DF2": -1.07, "optB88-vdW": -1.36, "HSE06-D3(BJ)": -1.52, "ωB97M-V": -1.38, "spread": "0.45 eV (32%)"}, "desorption_barrier_of_the_by_product_eV": {"r²SCAN+rVV10": 0.82, "rev-vdW-DF2": 0.6, "optB88-vdW": 0.87, "HSE06-D3(BJ)": 0.81, "ωB97M-V": 0.93, "spread": "0.33 eV (40%)"}, "vibrations": "calculated", "log10_prefactor_per_second_at_250_C": 13.3, "notes_on_the_results": {"doubts": ["A neighbouring proton served, and at the path's end its group hasn't got the reacting group's own in return."]}}, "other_reactions": [{"equation": "Hf(OtBu)₄ → Hf(OtBu)₃* + OtBu*", "doubts": ["Its top is the highest structure on the lowest way through all that DFT's search calculated, and may be no true saddle.", "Some of these results are doubtful; see the notes after them."], "r²SCAN+rVV10": {"reaction_energy_eV": -1.97}, "notes_on_the_results": {"doubts": ["At 250 °C its product mostly falls back.", "Its reaction energy is that of a lower form of the product, to which no way was calculated."]}}]}}, "inhibitor_on_the_clean_surfaces": {"Cu(111)": {"cell": "0.88 nm², 64 atoms before the gas, 4×4 k-points and 540 eV", "whole_molecule": {"held_by": "1 bond between its O and the face's Cu", "shortest_distances_Å": {"its O to the face's Cu": 2.19}, "bader_charge_of_the_bound_molecule_e": 0.0, "binding_energy_eV": {"r²SCAN+rVV10": -0.65, "rev-vdW-DF2": -0.46, "optB88-vdW": -0.53, "spread": "0.19 eV (29%)"}, "vibrations": "calculated", "desorption": {"log10_prefactor_per_second_at_250_C": 15.9, "log10_rate_constant_per_second": {"r²SCAN+rVV10": [9.3, 10.6, 11.4], "rev-vdW-DF2": [11.5, 12.3, 12.9], "optB88-vdW": [10.6, 11.7, 12.3], "spread": [2.2, 1.7, 1.5]}}}, "fastest_reaction_by_r²SCAN+rVV10_at_250_C": {"equation": "EtOH → OEt* + H*, by O–H scission", "doubts": ["Some of these results are doubtful; see the notes after them."], "sort": "scission of its O–H bond", "lengths_at_its_top_Å": {"O–H, parting": 1.39}, "bader_charge_of_the_gas's_atoms_at_its_end_e": -0.89, "reaction_energy_eV": {"r²SCAN+rVV10": -0.92, "rev-vdW-DF2": -0.46, "optB88-vdW": -0.5, "spread": "0.46 eV (50%)"}, "vibrations": "calculated", "log10_prefactor_per_second_at_250_C": 12.9, "notes_on_the_results": {"doubts": ["By r²SCAN+rVV10 at 250 °C its H could return within a second, so its rate holds only if that H is carried off.", "Its reaction energy is that of a lower form of the product, to which no way was calculated."]}}, "other_reactions": [{"equation": "EtOH → C₂H₅O* + H*, by C–H scission", "doubts": ["Some of these results are doubtful; see the notes after them."], "r²SCAN+rVV10": {"reaction_energy_eV": 0.14}, "notes_on_the_results": {"doubts": ["Its reaction energy is that of a lower form of the product, to which no way was calculated."]}}]}, "HfO₂": {"cell": "1.19 nm², 105 atoms before the gas, 1×1 k-points and 540 eV", "whole_molecule": {"held_by": "1 bond between its O and the face's Hf and 1 hydrogen bond between its H and the face's O", "shortest_distances_Å": {"its O to the face's Hf": 2.28, "its H to the face's O": 1.73}, "its_most_stretched_bond": "O–H, by 4%", "bader_charge_of_the_bound_molecule_e": 0.01, "binding_energy_eV": {"r²SCAN+rVV10": -1.2, "rev-vdW-DF2": -1.04, "optB88-vdW": -1.2, "HSE06-D3(BJ)": -1.16, "ωB97M-V": -1.21, "spread": "0.17 eV (14%)"}, "vibrations": "calculated", "desorption": {"log10_prefactor_per_second_at_250_C": 17.5, "log10_rate_constant_per_second": {"r²SCAN+rVV10": [4.4, 7.0, 8.6], "rev-vdW-DF2": [6.4, 8.5, 10.0], "optB88-vdW": [4.5, 7.0, 8.7], "HSE06-D3(BJ)": [4.9, 7.3, 9.0], "ωB97M-V": [4.4, 6.9, 8.6], "spread": [2.0, 1.6, 1.4]}}}, "fastest_reaction_by_r²SCAN+rVV10_at_250_C": {"equation": "OH* + EtOH → OEt* + H₂O", "sort": "condensation of its O–H with the face's O–H group", "lengths_at_its_top_Å": {"O–H, parting": 1.18, "H–O, forming": 1.24, "Hf–O, forming": 2.22}, "reaction_energy_with_the_by_product_in_the_gas_eV": {"r²SCAN+rVV10": -0.07, "rev-vdW-DF2": -0.04, "optB88-vdW": -0.09, "HSE06-D3(BJ)": -0.12, "ωB97M-V": -0.05, "spread": "0.08 eV"}, "desorption_barrier_of_the_by_product_eV": {"r²SCAN+rVV10": 0.97, "rev-vdW-DF2": 0.82, "optB88-vdW": 0.91, "HSE06-D3(BJ)": 0.85, "ωB97M-V": 0.98, "spread": "0.16 eV (16%)"}, "vibrations": "calculated", "log10_prefactor_per_second_at_250_C": 13.0}, "other_reactions": [{"equation": "EtOH → OEt* + H*, by O–H scission", "r²SCAN+rVV10": {"reaction_energy_eV": -1.04}, "notes_on_the_results": {"doubts": ["At 250 °C its product mostly falls back."]}}]}}, "inhibitor_layers": {"Cu(111)": {"form": "a layer of C₂H₅O from EtOH, held by O–Cu bonds (EtOH → C₂H₅O* + ½ H₂)", "molecules_in_the_cell": 7, "height_Å": 4.3, "bonds_to_the_face": {"O–Cu": {"for_each_molecule": 3.0, "mean_Å": 2.03}}, "share_of_the_face_hidden_from_above": 0.85, "widest_opening_from_above_Å": 1.5, "widest_opening_with_one_missing_Å": 2.9, "energy_of_adding_the_first_eV": {"r²SCAN+rVV10": -0.61, "rev-vdW-DF2": -0.32, "optB88-vdW": -0.41, "spread": "0.29 eV (48%)"}, "loss_by_heat": {"equation": "C₂H₅O* → C₂H₄O + H*", "reaction_energy_with_the_by_product_in_the_gas_eV": {"r²SCAN+rVV10": 1.18, "rev-vdW-DF2": 0.93, "optB88-vdW": 1.08, "spread": "0.25 eV (21%)"}, "vibrations": "calculated", "log10_rate_per_molecule_per_second": {"r²SCAN+rVV10": [2.8, 4.9, 6.3], "rev-vdW-DF2": [3.7, 5.6, 6.9], "optB88-vdW": [3.3, 6.6]}}, "loss_by_H₂O": {"equation": "C₂H₅O* + H₂O → EtOH + OH*", "doubts": ["Some of these results are doubtful; see the notes after them."], "reaction_energy_with_the_by_product_in_the_gas_eV": {"r²SCAN+rVV10": 0.48, "rev-vdW-DF2": 0.4, "optB88-vdW": 0.47, "spread": "0.08 eV (17%)"}, "vibrations": "calculated", "log10_rate_per_molecule_per_second": {"r²SCAN+rVV10": [1.3, 2.4, 2.9], "rev-vdW-DF2": [2.3, 3.0, 3.1], "optB88-vdW": [1.5, 2.5, 3.1], "spread": [1.0, 0.6, 0.2]}, "notes_on_the_results": {"doubts": ["This is of H₂O's binding. The face has rearranged under the bound molecule, in that 2 of its Cu–O bonds parted. The binding includes that, and no barrier to it was searched for."]}}}, "HfO₂": {"form": "a layer of C₂H₅O from EtOH, held by O–Hf bonds, in place of some of the face's OH (EtOH + OH* → C₂H₅O* + H₂O)", "molecules_in_the_cell": 7, "molecules_per_nm2": 5.9, "height_Å": 2.4, "bonds_to_the_face": {"O–Hf": {"for_each_molecule": 1.7, "mean_Å": 2.14}}, "share_of_the_face_hidden_from_above": 0.85, "widest_opening_from_above_Å": 3.0, "widest_opening_with_one_missing_Å": 3.3, "face's_protons_left_in_the_cell": {"O–H": 1}, "energy_of_adding_the_first_eV": {"r²SCAN+rVV10": -0.16, "rev-vdW-DF2": -0.15, "optB88-vdW": -0.19, "HSE06-D3(BJ)": -0.18, "ωB97M-V": -0.16, "spread": "0.04 eV (25%)"}, "loss_by_heat": {"equation": "C₂H₅O* + H* → EtOH", "reaction_energy_with_the_by_product_in_the_gas_eV": {"r²SCAN+rVV10": 1.13, "rev-vdW-DF2": 0.88, "optB88-vdW": 1.02, "HSE06-D3(BJ)": 1.08, "ωB97M-V": 1.12, "spread": "0.25 eV (22%)"}, "vibrations": "calculated", "log10_rate_per_molecule_per_second": {"r²SCAN+rVV10": [5.6, 8.0, 9.4], "rev-vdW-DF2": [8.4, 9.7, 10.4], "optB88-vdW": [6.9, 8.9, 10.0], "HSE06-D3(BJ)": [6.2, 8.4, 9.5], "ωB97M-V": [5.7, 7.9, 9.1], "spread": [2.8, 1.8, 1.3]}, "notes_on_the_results": {"doubts": ["The step C₂H₅O* + H* → EtOH uses up a cell's 1 remaining acidic H, so by itself it can take at most 1 of its 7 molecules, and only thins the layer."]}}, "loss_by_H₂O": {"equation": "C₂H₅O* + H₂O → EtOH + OH*", "reaction_energy_with_the_by_product_in_the_gas_eV": {"r²SCAN+rVV10": 0.16, "rev-vdW-DF2": 0.16, "optB88-vdW": 0.26, "HSE06-D3(BJ)": 0.21, "ωB97M-V": 0.21, "spread": "0.10 eV (62%)"}, "vibrations": "calculated", "log10_rate_per_molecule_per_second": {"r²SCAN+rVV10": [3.8, 5.2, 5.0], "rev-vdW-DF2": [4.8, 4.5, 4.1], "optB88-vdW": [3.3, 4.5, 4.5], "HSE06-D3(BJ)": [4.3, 4.2, 3.9], "ωB97M-V": [3.2, 4.5]}}}}, "precursor_on_a_full_layer": {"Cu(111)": {"note": "These take the layer as given, though r²SCAN+rVV10 doesn't show it to stay at 150 or 250 or 350 °C.", "cell": "1.48 nm², with 164 atoms in the slab and its layer, 2×2 k-points and a cutoff of 540 eV", "doubts": ["Some of these results are doubtful; see the notes after them."], "whole_molecule": {"held_by": "no bond or hydrogen bond, going by distances", "shortest_distances_Å": {"its H to an inhibitor's H": 2.18}, "height_of_its_Hf_above_the_undisturbed_layer's_highest_heavy_atom_Å": 3.3, "bader_charge_of_the_bound_molecule_e": -0.01, "binding_energy_eV": {"r²SCAN+rVV10": -0.93, "rev-vdW-DF2": -0.73, "optB88-vdW": -1.24, "spread": "0.51 eV (55%)"}, "vibrations": "estimated", "desorption": {"log10_prefactor_per_second_at_250_C": 20.8, "log10_rate_constant_per_second": {"r²SCAN+rVV10": [11.1, 13.0, "at once"], "rev-vdW-DF2": ["at once", "at once", "at once"], "optB88-vdW": [7.4, 10.0, 11.7]}}}, "other_reactions": [{"equation": "Hf(OtBu)₄ → Hf(OtBu)₃* + OtBu*", "doubts": ["Some of these results are doubtful; see the notes after them."], "r²SCAN+rVV10": {"reaction_energy_eV": 1.97}, "notes_on_the_results": {"doubts": ["At 250 °C its product mostly falls back.", "The search moved inhibitors by up to 2.7 Å across the face, and the energies include that. No barrier to those moves was calculated, so the layer may block more than this shows."]}}, {"equation": "Hf(OtBu)₄ → C₁₆H₃₅HfO₄* + H*, by C–H scission", "doubts": ["Some of these results are doubtful; see the notes after them."], "r²SCAN+rVV10": {"reaction_energy_eV": 0.28}, "notes_on_the_results": {"doubts": ["Its saddle wasn't followed down to the reactants and the products.", "The search moved inhibitors by up to 2.4 Å across the face, and the energies include that. No barrier to those moves was calculated, so the layer may block more than this shows."]}}], "notes_on_the_results": {"doubts": ["The search moved inhibitors by up to 2.5 Å across the face, and the energies include that. No barrier to those moves was calculated, so the layer may block more than this shows."]}}, "HfO₂": {"note": "These take the layer as given, though r²SCAN+rVV10 doesn't show it to stay at 150 or 250 or 350 °C.", "cell": "1.19 nm², with 147 atoms in the slab and its layer, 1×1 k-points and a cutoff of 540 eV", "doubts": ["Some of these results are doubtful; see the notes after them."], "not_searched": ["The clean face's reaction Hf(OtBu)₄ → Hf(OtBu)₃* + OtBu* wasn't searched here."], "whole_molecule": {"held_by": "no bond or hydrogen bond, going by distances", "shortest_distances_Å": {"its Hf to an inhibitor's H": 3.24}, "height_of_its_Hf_above_the_undisturbed_layer's_highest_heavy_atom_Å": 1.9, "bader_charge_of_the_bound_molecule_e": 0.01, "binding_energy_eV": {"r²SCAN+rVV10": -0.98, "rev-vdW-DF2": -0.92, "optB88-vdW": -1.45, "HSE06-D3(BJ)": -1.1, "ωB97M-V": -1.14, "spread": "0.53 eV (54%)"}, "vibrations": "estimated", "desorption": {"log10_prefactor_per_second_at_250_C": 20.8, "log10_rate_constant_per_second": {"r²SCAN+rVV10": [10.4, 12.5, "at once"], "rev-vdW-DF2": [11.2, "at once", "at once"], "optB88-vdW": [4.8, 7.9, 10.0], "HSE06-D3(BJ)": [9.1, 11.4, 12.9], "ωB97M-V": [8.6, 10.9, 12.5], "spread": [6.4, null, null]}}}, "notes_on_the_results": {"doubts": ["The bound precursor comes within 2.6 Å of its periodic image, so its energy includes that contact."]}}}, "precursor_on_a_layer_with_one_molecule_missing": {"Cu(111)": {"note": "These take the layer as given, though r²SCAN+rVV10 doesn't show it to stay at 150 or 250 or 350 °C.", "cell": "1.48 nm², with 156 atoms in the slab and its layer, 2×2 k-points and a cutoff of 540 eV", "whole_molecule": {"held_by": "no bond or hydrogen bond, going by distances", "shortest_distances_Å": {"its Hf to an inhibitor's H": 3.15}, "height_of_its_Hf_above_the_undisturbed_layer's_highest_heavy_atom_Å": 3.3, "bader_charge_of_the_bound_molecule_e": -0.01, "binding_energy_eV": {"r²SCAN+rVV10": -0.97, "rev-vdW-DF2": -0.77, "optB88-vdW": -1.24, "spread": "0.47 eV (48%)"}, "vibrations": "estimated", "desorption": {"log10_prefactor_per_second_at_250_C": 20.8, "log10_rate_constant_per_second": {"r²SCAN+rVV10": [10.6, 12.6, "at once"], "rev-vdW-DF2": ["at once", "at once", "at once"], "optB88-vdW": [7.3, 9.9, 11.7]}}}, "other_reactions": [{"equation": "Hf(OtBu)₄ → Hf(OtBu)₃* + OtBu*", "doubts": ["Some of these results are doubtful; see the notes after them."], "notes_on_the_results": {"doubts": ["Its product is a neutral HfC₁₄H₃₂O₄ with no bond to the face or the layer, which could desorb. That wasn't calculated, so its rate isn't that of anything's staying, and leaves out any escape before that product falls back.", "The search moved inhibitors by up to 4.3 Å across the face, and the energies include that. No barrier to those moves was calculated, so the layer may block more than this shows.", "Other bonds changed too, or an inhibitor was pushed up, and the energies include that."]}}, {"equation": "Hf(OtBu)₄ → C₁₆H₃₅HfO₄* + H*, by C–H scission", "doubts": ["Some of these results are doubtful; see the notes after them."], "notes_on_the_results": {"doubts": ["The search moved inhibitors by up to 2.7 Å across the face, and the energies include that. No barrier to those moves was calculated, so the layer may block more than this shows."]}}]}}, "comparison": {"about": "These are calculated steps on ideal slabs, and no forecast of whether or where a film grows, even where the methods agree. A rule that we built on such steps called 22 of 50 published cases of selective deposition rightly (44%), where always saying “no selectivity” gets 25. What follows comes from the same states as the rates above. The precursor's uptake is how often an empty site gains it for at least a second. Where the bound molecule stays that long, every collision is assumed to count, less any that a calculated saddle before that state turns back. Otherwise it's the collisions times the chance of its likeliest reaction that leaves its central atom there. It has a range where a product can fall back or carry that atom off, or where the whole molecule, if it ignored its neighbours, would fill most sites but leaves within a second, as the further step that uses that state up takes a second or no time. Where r²SCAN+rVV10 has a by-product leave within that second, its calculated exit is the further step, and gives no range. By our own criterion the inhibitor stays where a lone molecule takes the layer's form within 100 s at 100 Pa, and then can't return to the gas within a second. A form that loses an H to a metal, or an acidic one to a bare metallic nitride's N or a metal's adsorbed O (whose hop to the metal is assumed), stays instead unless it's over 0.2 eV uphill in free energy, with that H adsorbed or gone as H₂ at 0.1 Pa, and always where we lack the H's energy. The layer is then taken to be complete, unless heat removes one of its molecules, or takes one over the top of a scission on a metal (other than a β hydrogen's), within a second, which may only thin it, and the precursor then has no rate. Nor has it where a form that wouldn't last crosses such a top, or loses one of two fragments other than H, sooner than it returns to the gas. Otherwise, where no form stays the surface is taken to be clean, though a few molecules may still break there, and where only another form does, whose layer wasn't calculated, the precursor has no rate. A layer is full by our own cut-off on what a further molecule gains, and a missing molecule's site is as it was before the inhibitor came. Further bonds, cross-links and reactions of a molecule's leftover ligands are left out, and only a few sorts of loss were searched. A form that has given off a by-product is assumed not to return, though on a hydroxylated oxide it might, by taking a neighbouring OH's proton.", "the_inhibitor's_fate": {"Cu(111)": {"r²SCAN+rVV10": ["reacts too slowly to stay", "thins or decomposes", "thins or decomposes"], "rev-vdW-DF2": ["reacts too slowly to stay", "doesn't stay", "doesn't stay"], "optB88-vdW": ["reacts too slowly to stay", "reacts too slowly to stay", "doesn't stay"]}, "HfO₂": {"r²SCAN+rVV10": ["is thinned by heat", "is thinned by heat", "is thinned by heat"], "rev-vdW-DF2": ["is thinned by heat", "is thinned by heat", "is thinned by heat"], "optB88-vdW": ["is thinned by heat", "is thinned by heat", "is thinned by heat"], "HSE06-D3(BJ)": ["is thinned by heat", "is thinned by heat", "is thinned by heat"], "ωB97M-V": ["is thinned by heat", "is thinned by heat", "is thinned by heat"]}}, "log10_of_the_precursor's_uptake_on_Cu(111)_over_that_on_HfO₂": {"without the inhibitor": {"r²SCAN+rVV10": [0.0, -1.0, "-3.9 to -0.2"], "rev-vdW-DF2": ["-7.8 to -4.9", "-9.4 to -5.1"], "optB88-vdW": [-0.5, "-4.0 to -1.0", "-6.5 to -2.1"]}}, "at_250_C": {"the inhibitor": "By r²SCAN+rVV10, on Cu(111) the inhibitor thins or decomposes, and on HfO₂ it is thinned by heat. On Cu(111) the layer's form lasts only if the H that it loses is carried off. On Cu(111) heat removes a better-held molecule of the layer in about 10^-5 s (C₂H₅O* → C₂H₄O + H*, +1.2 eV). What that leaves can differ from the calculated gap. On Cu(111) H₂O removes a better-held molecule of the layer in about 10^-2 s (C₂H₅O* + H₂O → EtOH + OH*, +0.5 eV). What that leaves can differ from the calculated gap. On HfO₂ heat removes a better-held molecule of the layer in about 10^-8 s (C₂H₅O* + H* → EtOH, +1.1 eV), but that uses up the acidic H, and so only thins it. What that leaves can differ from the calculated gap. On HfO₂ H₂O removes a better-held molecule of the layer in about 10^-5 s (C₂H₅O* + H₂O → EtOH + OH*, +0.2 eV). What that leaves can differ from the calculated gap. By rev-vdW-DF2, on Cu(111) it doesn't stay. By optB88-vdW, on Cu(111) it reacts too slowly to stay.", "without the inhibitor": "By r²SCAN+rVV10, on Cu(111) the precursor is taken up by reacting (Hf(OtBu)₄ → Hf(OtBu)₃* + OtBu*), at about 10^3 s⁻¹. On HfO₂ the precursor is taken up by reacting (O–H* + Hf(OtBu)₄ → O–Hf(OtBu)₃* + tBuOH), at about 10^4 s⁻¹. Its calculated uptake is at least tenfold faster on HfO₂ by all 3 methods. It's over 1 s⁻¹ on both by r²SCAN+rVV10 and optB88-vdW."}}, "run_times": {"about": "Measured hours of all the calculations that this pair draws on, most of which other records share. A card is a GPU.", "programs": ["dft", "dft", "PET-MAD-S 1.6.0", "dft-python", "simple-dftd3 1.7"], "r²SCAN+rVV10": {"core_hours": 4560.71}, "rev-vdW-DF2": {"core_hours": 332.67}, "optB88-vdW": {"core_hours": 353.02}, "HSE06-D3(BJ)": {"core_hours": 67.84, "card_hours": 0.32}, "ωB97M-V": {"core_hours": 226.38, "card_hours": 0.86}, "searches, and other runs": {"core_hours": 1595.01, "card_hours": 0.49}}}